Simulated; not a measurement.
{"formula": "Fe2(TeO3)3", "space_group": "Pnma", "property": "relaxed structure and formation energy", "method": {"name": "r²SCAN+U (U = 2.5 eV on Fe)", "program": "our DFT code", "known_error": "On oxides and halides with a U in our tests, it missed measured formation enthalpies by 0.03 eV per atom and volumes by 1% on average. Its competing phases and elements may have used any of our builds. Put on one zero, their energies agreed within 0.13 meV per atom in nine of ten, but about one magnetic run in fifty ended in another state."}, "notes": ["A learned potential took the relaxation's first steps, and DFT finished it. No distortion of lower symmetry was looked for, except any that an order of spins or orbitals brings, so the crystal may be unstable against one.", "The values with spin–orbit coupling rest on a further run, with no atom moved and the spins started along c. All the others leave it out. In our tests on six compounds, our DFT code and VASP differed by 0.01 eV per atom on average in the coupling's effect on the formation energy.", "The hull is built from a list of measured and predicted phases of these elements, in the same method. Most of those were relaxed by a learned potential and then loosely by DFT, which in a few left the potential's cell as it was.", "The energies of the metals with a U, and of O₂, F₂ and Cl₂, each have a shift that is fitted to measured formation enthalpies.", "A label such as Te1 counts that element's sites, in the structure's order.", "The formation energy is relative to Fe's fitted energy, trigonal Te and O₂'s fitted energy.", "The relaxed crystal is itself among the listed phases, one from the Materials Project.", "In our tests on oxides, the gap in r²SCAN with a U missed measured ones by 0.5 eV on average, and was about as often too wide as too narrow.", "r²SCAN+U can choose the wrong magnetic order, or give one to a crystal that really has none."], "values": {"formation_energy_eV_per_atom": -1.348, "energy_above_hull_meV_per_atom": 5, "band_gap_eV": 2.32, "gap_is_direct": false, "least_direct_gap_eV": 2.47, "density_g_per_cm3": 5.27, "volume_Å3_per_atom": 14.38, "magnetic_order": "antiferromagnetic", "kind_of_order_is_decided_in_this_method": true, "net_moment_μB_per_formula_unit": 0.0, "formation_energy_with_spin_orbit_eV_per_atom": -1.336, "band_gap_with_spin_orbit_eV": 2.31, "dimensions_of_bonding": 3, "is_polar": false, "nearest_neighbours_Å": {"Te–O": 1.86, "Fe–O": 1.91}, "neighbours": {"Fe": "6 O at 1.91 to 2.16 Å [FeO₆ octahedron, uneven bonds, angles 76 to 104°]", "Te1, Te2 and Te3": "3 O at 1.86 to 1.94 Å [TeO₃ trigonal pyramid]", "O1, O2 and O3": "1 Te at 1.89 to 1.94 Å and 2 Fe at 2.09 to 2.16 Å", "O4, O5 and O6": "1 Te at 1.86 to 1.90 Å and 1 Fe at 1.91 to 1.97 Å (Te–O–Fe 119 to 147°)"}, "shortest_distances_of_other_pairs_Å": {"Fe–Fe": 2.94}, "lowest_mixture_of_other_formulas": [{"formula": "Fe2Te4O11", "space_group": "P2_1/c", "share_of_atoms": 0.911, "formation_energy_eV_per_atom": -1.319, "structure_is_from": "the Materials Project"}, {"formula": "Fe2O3", "space_group": "R-3c", "share_of_atoms": 0.089, "formation_energy_eV_per_atom": -1.703, "structure_is_from": "the Materials Project"}], "energy_above_that_mixture_meV_per_atom": 5}, "structure": {"cell": {"a": 9.577, "b": 7.555, "c": 11.127}, "sites": [["Fe", "8d", 0.2261, 0.0556, 0.0579], ["Te", "4c", 0.0375, 0.25, 0.4893], ["Te", "4c", 0.0348, 0.25, 0.8372], ["Te", "4c", 0.3891, 0.25, 0.3209], ["O", "4c", 0.08, 0.25, 0.0069], ["O", "4c", 0.2587, 0.25, 0.1888], ["O", "4c", 0.3488, 0.25, 0.9622], ["O", "8d", 0.0933, 0.5647, 0.1568], ["O", "8d", 0.0972, 0.0661, 0.5934], ["O", "8d", 0.1983, 0.5645, 0.9031]], "relaxed_in": "r²SCAN+U (U = 2.5 eV on Fe)", "before_relaxation": {"source": "a calculated one from the Materials Project", "space_group": "Pnma", "cell": {"a": 9.492, "b": 7.503, "c": 11.035}, "sites": [["Fe", "8d", 0.2248, 0.0546, 0.0612], ["Te", "4c", 0.037, 0.25, 0.489], ["Te", "4c", 0.0405, 0.25, 0.8359], ["Te", "4c", 0.3931, 0.25, 0.3227], ["O", "4c", 0.0772, 0.25, 0.009], ["O", "4c", 0.2585, 0.25, 0.1907], ["O", "4c", 0.3466, 0.25, 0.9623], ["O", "8d", 0.0915, 0.5647, 0.1598], ["O", "8d", 0.0965, 0.0652, 0.5958], ["O", "8d", 0.1975, 0.5638, 0.9058]]}}, "notes_on_the_results": {"notes": ["Through its 6 O, Fe shares a face with 1 Fe, and corners with 6 Te. Through its 3 O, each Te shares corners with 4 Fe.", "Another structure of this formula, one from the Materials Project in space group Pnma too, lies 3 meV per atom below the crystal, which counts as a tie, and its volume is about 7% smaller.", "Occupations of the d shells' natural orbitals, out of 1 for each spin, with U = 2.5 eV on Fe: Fe, majority 1.00 × 3, 0.99 × 2 and minority 0.24 × 2, 0.12, 0.10, 0.08.", "The band gap is indirect, from the zone-boundary point k = (0, 0.5, 0.5) to the zone-boundary point k = (0, 0, 0.5). The least direct gap lies at the zone-boundary point k = (0, 0.5, 0.5). Here k is in the reciprocal axes of the conventional cell."]}, "run_times": {"relaxation_and_ground_state": ["The learned potential PET-OMat, first guess at the structure, which DFT may not use (56 atoms): 17 s on 4 vCPUs (AMD EPYC).", "Our DFT code, r²SCAN+U single point, 39 runs (spin-polarised): from 11 s (56 atoms, 12 k-points, light settings) to 76 s (56 atoms, 54 k-points) on 16 vCPUs, summing to 16 min.", "Our DFT code, r²SCAN+U single point (56 atoms, 12 k-points, light settings): 24 s on 4 vCPUs (AMD EPYC).", "Our DFT code, r²SCAN+U relaxation (56 atoms, 12 k-points, spin-polarised, 6 steps): 43 s on 16 vCPUs (AMD EPYC).", "Our DFT code, r²SCAN+U single point with band energies, 3 runs (56 atoms, spin-polarised): from 49 s (12 k-points, bands at 12 k-points) to 3.0 min (54 k-points, bands at 49 k-points) on 16 vCPUs (AMD EPYC), summing to 5.8 min.", "Our DFT code, r²SCAN+U+SOC single point with band energies (56 atoms, 12 k-points, bands at 12 k-points): 2.6 min on 16 vCPUs (AMD EPYC).", "Together these used 6.9 vCPU-hours."]}}